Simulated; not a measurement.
{"formula": "RbSnPO4", "space_group": "P2_1/m", "property": "Mössbauer parameters", "of": {"nucleus": "119Sn"}, "method": {"name": "r²SCAN", "program": "dft", "known_error": "In our tests its isomer shifts missed 27 measured ones by 0.12 mm/s on average, and its splittings were typically a quarter off, and too large for tin(II)."}, "notes": ["The parameters are for atoms at rest. Velocities are for the γ ray of 23.87 keV. The splitting has the sign of eQVzz, for the excited level's tabulated quadrupole moment Q of −132 mb (Stone, IAEA, INDC(NDS)-0833, 2021).", "The isomer shift is against CaSnO₃ or SnO₂, from the density at the nucleus by a straight line that is fitted to the measured shifts of 27 sites. How well it ranks similar crystals hasn't been tested.", "Spin–orbit coupling is left out, which can move the gradients at and beside Sn. In our tests it moved some heavy elements' by next to nothing, and Bi's in Bi₂Se₃ by over half.", "The remaining notes are on the crystal's structure and ground state.", "The gap in r²SCAN is typically 20 to 30% too narrow, by our tests."], "structure": {"cell": {"a": 6.915, "b": 5.461, "c": 7.969, "beta": 114.12}, "sites": [["Rb", "2e", 0.2353, 0.25, 0.0223], ["Sn", "2e", 0.2847, 0.25, 0.5414], ["P", "2e", 0.8011, 0.25, 0.2822], ["O", "2e", 0.9102, 0.25, 0.1524], ["O", "2e", 0.9601, 0.25, 0.4883], ["O", "4f", 0.3429, 0.5193, 0.7488]], "relaxed_in": "r²SCAN", "starting_structure": "a guess, made by putting other elements into another crystal's structure, and relaxing or resizing it with learned potentials"}, "values": {"sites": {"Sn": {"isomer_shift_mm_per_s": 2.93, "quadrupole_splitting_mm_per_s": 2.21, "Vzz_1e21_V_per_m2": -26.6, "asymmetry": 0.03, "Vzz_axis": "at 47° to its shortest bond (to O)"}}}, "ground_state": {"method": "r²SCAN", "program": "dft", "energy_above_hull_meV_per_atom": 0, "magnetic_order": "none"}, "notes_on_the_results": {"notes": ["By Löwdin's projections, Sn's valence shell holds 1.67 s and 1.37 p electrons, of which the p orbital along the axis of Vzz holds 0.69 electrons, and the two across it 0.34 each on average. These counts move charge from anions to cations, so they compare only between sites with like neighbours, and to about 0.03 electron. In our tests such counts followed large changes of a gradient, but not always those of about 10%. In a few test crystals an s electron was worth about +3.6 mm/s of shift, and a p electron −0.4."]}, "run_times": {"this_property": ["r²SCAN single point with electric field gradients (14 atoms, 144 k-points): 15 s on 4 vCPUs (AMD EPYC).", "r²SCAN single point (14 atoms, 144 k-points): 33 s on 4 vCPUs (Intel Xeon).", "Together these used 3.2 vCPU-minutes."]}}